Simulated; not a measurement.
{"formula": "CaMnSb2", "space_group": "P4/nmm", "property": "surface energy and work function", "of": {"face": "(0 0 1)", "terminations": ["2 Sb, with Ca at 2.48 Å beneath it as cut", "Ca, with Sb at 1.32 Å beneath it as cut"]}, "method": {"name": "r²SCAN+rVV10 on a slab", "program": "dft", "known_error": "In our r²SCAN tests on four faces of Fe and Ni, work functions were 0.25 to 1.0 eV too low, and Fe's mean surface energy matched measurement; other magnets' are untested."}, "notes": ["The slab was started in the crystal's magnetic order, and no other was tried at the face.", "The surface stress is rough: in our test on one face of a metal, it went from 0.8 to 1.9 N/m with the mesh and the thickness.", "The moments are sizes, for each element's outermost atoms, however deep those lie. Each is within a sphere whose radius is about 0.4 of its atom's shortest bond, so a change in that bond at the face changes the value by that alone.", "The cut breaks 21.5 Ca–Sb (3.29 Å) bonds per nm², for the two new faces together.", "The slab's two sides differ, so its energy and stress are their means, and any pair of numbers is in the order of the terminations.", "The slab is bare and stoichiometric. A learned potential (PET-OMat) chose its cut and starting positions, from which r²SCAN+rVV10 relaxed it, with its middle held. A reconstruction may have been missed, and no other thickness was tried.", "The values leave out spin–orbit coupling.", "The remaining notes are on the crystal's structure and ground state.", "r²SCAN+rVV10 can give a metal moments that are too large, or that the real one lacks, and can choose the wrong order."], "structure": {"origin_choice": 2, "cell": {"a": 4.317, "c": 10.989}, "sites": [["Ca", "2c", 0.25, 0.25, 0.2741], ["Mn", "2a", 0.75, 0.25, 0], ["Sb", "2b", 0.75, 0.25, 0.5], ["Sb", "2c", 0.25, 0.25, 0.8457]], "relaxed_in": "r²SCAN+rVV10", "starting_structure": "a calculated one from the Materials Project", "slab": {"atoms": 8, "thickness_A": 11.0, "surface_cell": {"a": 4.32, "b": 4.32, "gamma": 90.0}}}, "values": {"mean_surface_energy_J_per_m2": 1.07, "work_function_eV": [5.17, 2.18], "mean_tensile_surface_stress_averaged_over_directions_N_per_m": 0.9, "outer_atoms_move_out_from_slab_middle_A": [{"Sb": 0.06}, {"Ca": -0.5}], "moment_within_spheres_of_topmost_atoms_μB": [{"Mn": 3.99}, {"Mn": 3.99}], "their_moment_within_spheres_in_the_crystal_μB": [{"Mn": 4.08}, {"Mn": 4.08}]}, "ground_state": {"method": "r²SCAN+rVV10", "program": "dft", "energy_above_hull_meV_per_atom": 0, "magnetic_order": "antiferromagnetic"}, "notes_on_the_results": {"notes": ["Another cut of this face gives 0.94 J/m²."]}, "run_times": {"this_property": ["The learned potential PET-OMat, first guess at the structure, which DFT may not use (8 atoms): 11 s on 4 vCPUs (AMD EPYC).", "The learned potential PET-OMat, screening and relaxations of candidate slabs, 4 runs (at most 96 atoms): from 22 s (1 face) to 3.9 min (12 faces) on 16 vCPUs, summing to 6.3 min.", "r²SCAN+rVV10 relaxation in a fixed cell, 4 runs (spin-polarised, cell with vacuum): from 30 s (8 atoms, 81 k-points, 4 steps) to 4.0 min (24 atoms, 36 k-points, 9 steps) on 16 vCPUs (AMD EPYC), summing to 9.3 min.", "r²SCAN+rVV10 single point, 8 runs (spin-polarised): from 23 s (8 atoms, 169 k-points, cell with vacuum) to 2.0 min (24 atoms, 65 k-points, cell with vacuum) on 16 vCPUs (AMD EPYC), summing to 10 min.", "r²SCAN+rVV10 single point with band energies, 2 runs (24 atoms, 65 k-points, bands at 21 k-points, spin-polarised, cell with vacuum): 2.9 to 3.1 min each on 16 vCPUs (AMD EPYC).", "Together these used 8.6 vCPU-hours.", "These runs were for 4 cuts of its faces together."]}}